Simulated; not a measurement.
{"formula": "HgIn2Te4", "space_group": "I-4", "property": "the gap in a hybrid whose exact exchange follows the crystal's screening at every distance", "method": {"name": "a range-separated dielectric-dependent hybrid, starting from the crystal as relaxed in r²SCAN+rVV10", "program": "dft", "run_in": "DD-RSH-CAM with spin–orbit coupling", "in_general": "DD-RSH-CAM (Chen et al., 2018, Phys. Rev. Materials 2, 073803) has full exact exchange at short range, and at long range a share 1/ε∞, by r²SCAN. Elements beyond Ni bring spin–orbit coupling, except beside some lanthanides. Zero-point motion is omitted. On 37 semiconductors without O or Cu, at measured cells, its mean error was 0.16 eV, and plain HSE06's 0.22. Many oxides' gaps are 0.5 to 1 eV too wide. The DFT code gives the permittivity, the screening and the levels. Our own scripts fit the range, and find the band edges, taking levels between the k-mesh's points from a like hybrid of shorter range.", "caveats": ["Two orderings of Hg and In have been reported. This is the one in I-4, and the one in I-42m is calculated apart."]}, "values": {"band_gap_by_DD-RSH-CAM_in_eV": 1.19, "excess_of_the_least_direct_gap_over_the_band_gap_by_DD-RSH-CAM_in_eV": 0, "electronic_permittivity_by_r²SCAN": 9.71, "inverse_range_of_the_screening_in_Å⁻¹": 1.13}, "structure": {"cell": {"a": 6.284, "c": 12.457}, "sites": [["Hg", "2a", 0, 0, 0], ["In", "2b", 0, 0, 0.5], ["In", "2c", 0, 0.5, 0.25], ["Te", "8g", 0.2221, 0.2732, 0.6383]], "relaxed_in": "r²SCAN+rVV10", "starting_structure": "a measured one from the Crystallography Open Database"}, "notes_on_the_results": {"notes": ["The DFT code calculated the crystal as relaxed in r²SCAN+rVV10, with no atom moved, and made its orbitals self-consistent in the dielectric-dependent hybrid DD-RSH-CAM. Here its share of exact exchange falls from 100% at short range to 10.3% at long range, and the rest is PBE's. The share is half way down when two electrons are 0.42 Å apart.", "The share at long range is the inverse of the electronic permittivity, which by perturbation theory in r²SCAN is 9.71, the mean of the principal values 9.59, 9.78 and 9.78.", "The inverse range, μ = 1.13 Å⁻¹, is fitted to the screening, as calculated at 1032 wavevectors in the random-phase approximation on r²SCAN's bands.", "Band gap in DD-RSH-CAM, with spin–orbit coupling: 1.19 eV, direct, at Γ. Without the coupling the band gap is 1.49 eV. The change that the coupling makes was found on a coarser k-mesh."]}, "run_times": {"this_calculation": ["r²SCAN DFPT permittivity and Born charges with their ground state (7 atoms, 5×5×5 k-mesh, 9×9×9 k-mesh for the density and further k-points of its own for the field's response): 79 s on 16 vCPUs (AMD EPYC).", "RPA@r²SCAN dielectric matrix at one q-point with its ground state (7 atoms, 4 k-points, 1,026 empty bands, 150 eV screening cutoff): 19 s on 16 vCPUs (AMD EPYC).", "DD-RSH-CAM single point, 2 runs (7 atoms): 44 s (32 k-points) and 48 s (75 k-points) on 16 vCPUs (AMD EPYC).", "DD-RSH-CAM's screened stand-in single point with band energies (7 atoms, 75 k-points, bands at 2 k-points): 83 s on 16 vCPUs (AMD EPYC).", "r²SCAN+SOC single point with band energies (7 atoms, 4×4×4 k-mesh, with a search for the band edges over many further k-points): 8 s on 16 vCPUs (AMD EPYC).", "DD-RSH-CAM+SOC single point (7 atoms, 32 k-points): 4.5 min on 16 vCPUs (AMD EPYC).", "Together these used 2.5 vCPU-hours."]}}